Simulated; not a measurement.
{"formula": "YWO4", "space_group": "Cmmm", "property": "effective masses", "method": {"name": "r²SCAN+U without spin–orbit coupling or phonons, as the bare bands' conductivity masses, averaged over each edge's carriers at 300 K", "program": "The DFT code and BoltzTraP2 26.3.1", "known_error": "We have no test on magnets, whose masses depend strongly on the functional and the U."}, "notes": ["A carrier's mass is the harmonic mean over directions.", "The distance to the next band is the least at one k-point, among the states within 0.1 eV of the edge.", "Spin–orbit coupling on its heavy atoms can change the masses markedly.", "The moments are held in their order, which a real crystal may have lost at 300 K. Another order, even of nearly the same energy, can halve or double a heavy mass.", "Values are capped at 50 mₑ. A heavier mass is only rough, and the interpolation's noise can make it far too light.", "The magnetic cell is 4 times as large as the crystal's primitive cell. That folds the bands, so the next band can be the same one, brought from another wavevector.", "These masses can depend strongly on the U, and with the same U two codes differed by a quarter in one of our tests. Real carriers in such a crystal may hop as small polarons, which are left out.", "The remaining notes are on the crystal's structure and ground state.", "The gap in r²SCAN+U may be too narrow, but a U on Mo or W can also open a gap in a crystal that is really a metal.", "The magnetic orders were compared without spin–orbit coupling, which is strong on W, and can change which is lowest.", "r²SCAN+U can choose the wrong magnetic order, or give one to a crystal that really has none.", "A U can give moments to a compound with one d electron that really has none, as it does the metal SrVO₃, and VO₂, whose ions really pair."], "caution": "The crystal's structure or ground state is in some doubt; see the notes after the results.", "values": {"electron_mass_mₑ": 1.3, "electron_masses_by_direction_mₑ": {"along a": 0.7, "along c": 1.3, "along b": "over 50"}, "electron_density_of_states_mass_mₑ": 3.1, "effective_density_of_conduction_states_at_300_K_per_cm3": 1.3e+20, "distance_to_the_next_conduction_band_of_its_spin_eV": 0.0, "hole_mass_mₑ": 1.4, "hole_masses_by_direction_mₑ": {"along c": 0.5, "along b": 7.2, "along a": "over 50"}, "hole_density_of_states_mass_mₑ": 8.3, "effective_density_of_valence_states_at_300_K_per_cm3": 5.9e+20, "distance_to_the_next_valence_band_of_its_spin_eV": 0.0}, "structure": {"cell": {"a": 6.79, "b": 6.983, "c": 3.308}, "sites": [["Y", "2a", 0, 0, 0], ["W", "2c", 0.5, 0, 0.5], ["O", "4h", 0.2215, 0, 0.5], ["O", "4i", 0, 0.3241, 0]], "relaxed_in": "r²SCAN+U (U = 3 eV on W)", "starting_structure": "a calculated one from the Alexandria database"}, "ground_state": {"method": "r²SCAN+U", "program": "dft", "energy_above_hull_meV_per_atom": 74, "magnetic_order": "antiferromagnetic"}, "notes_on_the_results": {"notes": ["Electrons: 0.70 mₑ along a, 1.26 along c and 150 along b, with a harmonic mean of 1.35. Their density-of-states mass, with all bands and valleys, is 3.05 mₑ. At the edge's own wavevector, the next band of its spin lies 0.01 eV higher. Among the states within 0.1 eV of the edge, that vertical distance falls to zero.", "Holes: 0.50 mₑ along c, 7.25 along b and 100 along a, with a harmonic mean of 1.39. Their density-of-states mass, with all bands and valleys, is 8.25 mₑ. Two bands of one spin meet at the edge.", "The remaining notes are on the crystal's structure and ground state.", "One compound that might be among its lowest competing phases, W₈O₂₁ (from the Materials Project, space group Pbam, with 116 atoms in its primitive cell), went uncalculated, so the energy above the hull may be too low.", "Another structure of this formula, one built by analogy in space group P2/c, lies 70 meV per atom below the crystal.", "A U works against bonds between atoms of Mo or W, and favours moments in their place: in our tests with r²SCAN, it removed the pairs of MoO₂'s measured structure, and took the real La₂Mo₂O₇ from 9 to 67 meV per atom above the hull. Here such atoms have moments and lie near enough to bond, so those moments, the structure and any gap may be false, and the crystal may seem more stable than it is."]}, "run_times": {"this_property": ["r²SCAN+U single point with band energies, 7 runs (24 atoms, 128 k-points, spin-polarised): from 14 s (bands at 2 k-points) to 51 s (bands at 320 k-points) on 16 vCPUs (AMD EPYC), summing to 3.8 min.", "BoltzTraP2, band interpolation and Boltzmann transport (24 atoms, 12 bands, 534 irreducible k-points): 13 s on 4 vCPUs (AMD EPYC).", "Together these used 61 vCPU-minutes."]}}